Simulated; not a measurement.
{"formula": "CuScTe2", "space_group": "P3m1", "property": "electric field gradients and quadrupole couplings", "method": {"name": "r²SCAN+rVV10", "program": "dft", "known_error": "In our tests on 74 crystals, 83 quadrupole couplings of various elements lay typically 10% from the measured ones, and within 25% four times in five, though small ones can be far off."}, "notes": ["The gradients are for atoms at rest. Vzz is the tensor's principal value of largest size. A coupling is the size of eQVzz/h, for the isotope's tabulated quadrupole moment Q (Stone, IAEA, INDC(NDS)-0833, 2021). A site's number counts its element's sites in the structure's order.", "Spin–orbit coupling is left out, which can move the gradients at and beside Te. In our tests it moved some heavy elements' by next to nothing, and Bi's in Bi₂Se₃ by over half.", "The remaining notes are on the crystal's structure and ground state.", "r²SCAN+rVV10 puts Cu's and Ag's filled d levels too high, so such a compound's gap is typically 0.6 to 1.1 eV too narrow, and can close.", "With spin–orbit coupling a gap in r²SCAN+rVV10 is usually too narrow, so it needn't be nearer the real one than the gap without."], "caution": "The crystal's structure or ground state is in some doubt; see the notes after the results.", "structure": {"cell": {"a": 4.19, "c": 6.726}, "sites": [["Cu", "1a", 0, 0, 0], ["Sc", "1b", "1/3", "2/3", 0.3848], ["Te", "1a", 0, 0, 0.62], ["Te", "1c", "2/3", "1/3", 0.1218]], "relaxed_in": "r²SCAN+rVV10", "starting_structure": "a calculated one from the Open Quantum Materials Database"}, "values": {"sites": {"Cu": {"Vzz_1e21_V_per_m2": -1.02, "asymmetry": 0.0, "Vzz_axis": "along c (towards a neighbouring Te)", "isotope": "63Cu", "quadrupole_coupling_size_MHz": 5.45, "highest_NQR_line_MHz": 2.73}, "Sc": {"Vzz_1e21_V_per_m2": -0.043, "asymmetry": 0.0, "isotope": "45Sc", "quadrupole_coupling_size_MHz": 0.23, "highest_NQR_line_MHz": 0.049}, "Te1": {"Vzz_1e21_V_per_m2": 7.98, "asymmetry": 0.0}, "Te2": {"Vzz_1e21_V_per_m2": -11.7, "asymmetry": 0.0}}}, "ground_state": {"method": "r²SCAN+rVV10", "program": "dft", "energy_above_hull_meV_per_atom": 36, "magnetic_order": "none"}, "notes_on_the_results": {"notes": ["By Löwdin's projections, Cu's d orbitals hold 9.83 electrons, and dxy + dx²−y² − (dxz + dyz)/2 − dz² is 0.00, with z along the axis of Vzz. These counts move charge from anions to cations, so they compare only between sites with like neighbours, and to about 0.03 electron. A positive imbalance makes Vzz more positive, but uneven p orbitals, which aren't counted, often outweigh it.", "The remaining notes are on the crystal's structure and ground state.", "Another structure of this formula, one built by analogy with a form of AgScS₂, in space group R3m, lies 28 meV per atom below the crystal."]}, "run_times": {"this_property": ["r²SCAN+rVV10 single point with electric field gradients (4 atoms, 450 k-points): 15 s on 4 vCPUs (AMD EPYC).", "r²SCAN+rVV10 single point (4 atoms, 450 k-points): 20 s on 4 vCPUs (AMD EPYC).", "Together these used 2.3 vCPU-minutes."]}}